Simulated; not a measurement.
{"formula": "SrCu2GeS4", "space_group": "C2", "property": "lattice thermal conductivity", "of": {"temperature_K": 300}, "method": {"name": "the phonons' Boltzmann equation with three-phonon, four-phonon and isotope scattering, and wave-like tunnelling between branches, on forces from r²SCAN", "program": "The DFT code, phono3py 4.13 and FourPhonon 1.3, with our own scripts for the force constants", "known_error": "In our test of r²SCAN near 300 K on 7 crystals with such strongly damped phonons, it was typically a factor of 1.4 from the measured value, and mostly too low."}, "notes": ["The crystal is taken as perfectly ordered, and any mixing of its elements on one kind of site, as in a solid solution, would usually lower the conductivity, and greatly if their masses differ widely.", "The conductivity is a mean over directions, for the perfect lattice as it is at 0 K, whether or not that survives to this temperature.", "The force constants were fitted to the forces in 178 randomly displaced supercells, with Born charges found by perturbation theory with r²SCAN.", "The strongest bonds set the cubic forces' share, which says little of a loosely held atom.", "The carriers' medians are weighted by the heat that each mode carries, and that of the free path needn't be the product of the other two. These medians follow whichever modes still carry the heat, so more scattering can raise them.", "Branches are counted from the lowest at each wavevector.", "The phonons' mesh has 1,386 wavevectors, and a listed mode's share of the heat is that of all its equivalent wavevectors together. The modes nearest Γ also stand for the longer waves that the mesh misses, so their shares, and those of the lowest frequencies, depend on the mesh. The four-phonon rates are sampled at random, so the lifetime and share of a mode that is scattered mostly that way can be far off.", "Tunnelling between branches is in the conductivity, and is left out of the shares of the heat and of the medians.", "Wavevectors q are in the reciprocal axes of the conventional cell.", "The remaining notes are on the crystal's structure and ground state.", "r²SCAN puts Cu's and Ag's filled d levels too high, so such a compound's gap is typically 0.6 to 1.1 eV too narrow, and can close."], "caution": "Some of these results are doubtful; see the notes after them.", "values": {"conductivity_W_per_m_K": 0.86, "conductivity_by_axis_W_per_m_K": {"a": 0.79, "b": 1.2, "c": 0.68}, "principal_conductivities_W_per_m_K": [0.63, 0.79, 1.2], "isotopically_pure_conductivity_W_per_m_K": 0.87, "conductivity_in_100_nm_grains_W_per_m_K": 0.71, "conductivity_by_axis_within_one_100_nm_grain_W_per_m_K": {"a": 0.67, "b": 0.96, "c": 0.54}, "frequency_below_which_heat_is_carried_in_100_nm_grains_cm-1": {"50%": 40, "90%": 117}, "percent_of_heat_by_the_lowest_three_branches_in_100_nm_grains": 69, "lattice_thermal_diffusivity_mm2_per_s": 0.48, "isochoric_heat_capacity_MJ_per_m3_K": 1.79, "heat_carriers": {"median_free_path_nm": 15, "median_speed_km_per_s": 2.1, "median_lifetime_ps": 6.2, "percent_of_heat_capacity_that_carries_half_the_heat": 0.43}, "frequency_below_which_heat_is_carried_cm-1": {"50%": 35, "90%": 112}, "percent_of_heat_by_frequency_cm-1": {"0 to 20": 22, "20 to 40": 38, "40 to 60": 14, "60 to 80": 8, "80 to 100": 4, "100 to 120": 6, "120 to 140": 1, "140 to 160": 1, "160 to 180": 2, "over 180": 4}, "percent_of_heat_by_branch": {"1": 23, "2": 27, "3": 26, "4": 3, "5": 2, "6": 3, "7 to 24": 16}, "modes_that_carry_the_most_heat": [{"branch": 3, "at": "q = (0, 1/11, 0)", "equivalent_wavevectors": 2, "frequency_cm-1": 26, "speed_km_per_s": 5.2, "lifetime_ps": 25, "percent_of_heat": 5.2}, {"branch": 1, "at": "q = (1/7, 0, −1/9)", "equivalent_wavevectors": 2, "frequency_cm-1": 11, "speed_km_per_s": 2.3, "lifetime_ps": 63, "percent_of_heat": 3.0}, {"branch": 3, "at": "q = (1/7, 1/11, 0)", "equivalent_wavevectors": 4, "frequency_cm-1": 35, "speed_km_per_s": 4.6, "lifetime_ps": 8.5, "percent_of_heat": 2.8}, {"branch": 3, "at": "q = (0, 1/11, 1/9)", "equivalent_wavevectors": 4, "frequency_cm-1": 34, "speed_km_per_s": 4.0, "lifetime_ps": 11, "percent_of_heat": 2.7}, {"branch": 3, "at": "q = (1/7, 1/11, −1/9)", "equivalent_wavevectors": 4, "frequency_cm-1": 36, "speed_km_per_s": 4.8, "lifetime_ps": 7.4, "percent_of_heat": 2.5}, {"branch": 2, "at": "q = (1/7, 0, 0)", "equivalent_wavevectors": 2, "frequency_cm-1": 15, "speed_km_per_s": 2.4, "lifetime_ps": 41, "percent_of_heat": 2.4}, {"branch": 2, "at": "q = (0, 1/11, 0)", "equivalent_wavevectors": 2, "frequency_cm-1": 14, "speed_km_per_s": 2.8, "lifetime_ps": 29, "percent_of_heat": 1.7}, {"branch": 2, "at": "q = (1/7, 0, −1/9)", "equivalent_wavevectors": 2, "frequency_cm-1": 15, "speed_km_per_s": 2.8, "lifetime_ps": 25, "percent_of_heat": 1.7}], "heat_capacity_weighted_anharmonic_linewidth_percent_of_frequency": 6.0, "that_linewidth_without_four_phonon_scattering_percent": 3.7, "cubic_forces_at_classical_thermal_displacements_percent_of_harmonic": 21, "four_phonon_percent_of_heat_carrying_phonons_scattering": 25, "tunnelling_percent_of_conductivity": 17}, "structure": {"cell": {"a": 10.274, "b": 6.196, "c": 7.14, "beta": 131.76}, "sites": [["Sr", "2a", 0, 0, 0], ["Cu", "4c", 0.1915, 0.9521, 0.6235], ["Ge", "2b", 0, 0.5046, 0.5], ["S", "4c", 0.1649, 0.7196, 0.8349], ["S", "4c", 0.1693, 0.2846, 0.4922]], "relaxed_in": "r²SCAN", "starting_structure": "a calculated one from the Alexandria database"}, "ground_state": {"method": "r²SCAN", "program": "dft", "energy_above_hull_meV_per_atom": 38, "magnetic_order": "none"}, "notes_on_the_results": {"notes": ["The direction of the lowest principal value lies 9° from the normal to a and b.", "The conductivity would be 38% higher without four-phonon scattering, and unchanged in the relaxation-time approximation.", "Our own correction for the longest sound waves, which phono3py's mesh samples poorly, gives 13% of the conductivity.", "The grains' walls are taken to scatter every phonon. The conductivity in grains includes 0.15 W/(m K) of tunnelling, which was calculated again with the walls' scattering added to the modes' widths. The values by axis within one grain include tunnelling.", "Tunnelling isn't calculated again for the mean values without four-phonon scattering and with one isotope of each element, but is held at 0.15 W/(m K).", "By the fitted force constants, the lowest optical mode at Γ is 58 cm⁻¹, with 87% of its kinetic energy on Cu; and the lowest mode of the waves that double the cell, at q = (1/2, 1/2, 1/2), is 36 cm⁻¹, with 75% of its kinetic energy on Cu and 12% on Sr. Under 40 cm⁻¹ the fit can be off by tens of cm⁻¹, and can hide a weak instability. A mode can be low because its atoms are heavy, so these shares needn't show which atom is held most loosely.", "At 300 K its phonons are strongly damped. Heat then also shifts their frequencies, which is left out, and can change the value by a third or more.", "A separate calculation of its harmonic spectrum, by frozen waves, found no imaginary mode at its own wavevectors.", "The remaining notes are on the crystal's structure and ground state.", "The crystal lies 38 meV per atom above another structure of this formula, one from the Materials Project in space group P3_221."]}, "run_times": {"this_property": ["Drawing of randomly displaced supercells: 2 s on 4 vCPUs (AMD EPYC).", "r²SCAN single point, 62 runs: from 9 s (40 atoms, 9 k-points) to 27 s (40 atoms, 12 k-points) on 16 vCPUs, summing to 17 min.", "r²SCAN single point, 120 runs: from 11 s (24 atoms, 9 k-points) to 74 s (32 atoms, 12 k-points) on 4 vCPUs, summing to 82 min.", "r²SCAN DFPT permittivity and Born charges with their ground state (8 atoms, 144 k-points, further k-points of its own for the field's response): 33 s on 16 vCPUs (Intel Xeon).", "phono3py and FourPhonon, phonon Boltzmann transport with three-phonon scattering and randomly sampled four-phonon processes, after a fit of force constants to given forces (8 atoms, 1,386 three-phonon q-points): 6.5 min on 16 vCPUs (AMD EPYC).", "Together these used 12 vCPU-hours."]}}